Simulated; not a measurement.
{"formula": "YPdSi", "space_group": "Imm2", "property": "Bader charges", "method": {"name": "r²SCAN, with Bader's analysis of the density", "program": "our DFT code", "known_error": "In our tests on over 100 crystals, our DFT code's and VASP's mean charges of an element differed by 0.01 e in the median, and by about 0.3 e at most, in perchlorates, where our DFT code's match a calculation with all the electrons."}, "notes": ["Sites are numbered by element in the order of the structure's list, and are given only where an element's atoms differ by 0.05 e or more.", "A Bader charge is not an oxidation state: in a salt it's usually smaller, and in an alloy it also counts how the atoms share the space.", "Our own script averages the atoms' charges, and gives any maximum of the density on a bond between two like atoms of a non-metal or metalloid to those atoms.", "Electrons between the atoms, as in an electride, count as an atom's unless the density has a maximum there."], "values": {"mean_charges_e": {"Y": 1.73, "Pd": -1.17, "Si": -0.56}, "charges_of_unlike_sites_e": {"Y1": 1.74, "Y2": 1.68, "Y3": 1.74, "Y4": 1.73, "Si1": -0.5, "Si2": -0.56, "Si3": -0.62}, "mean_basin_volumes_Å3": {"Y": 14.8, "Pd": 22.1, "Si": 19.4}}, "structure": {"cell": {"a": 4.308, "b": 21.02, "c": 7.458}, "sites": [["Y", "2a", 0, 0, 0], ["Y", "2b", 0, 0.5, 0.0913], ["Y", "4d", 0, 0.1676, 0.0833], ["Y", "4d", 0, 0.3338, 0.9995], ["Pd", "4d", 0, 0.1048, 0.7105], ["Pd", "4d", 0, 0.2681, 0.3711], ["Pd", "4d", 0, 0.4285, 0.7148], ["Si", "4d", 0, 0.0615, 0.3829], ["Si", "4d", 0, 0.2336, 0.7005], ["Si", "4d", 0, 0.4036, 0.383]], "relaxed_in": "r²SCAN", "starting_structure": "a calculated one from the Alexandria database"}, "ground_state": {"method": "r²SCAN", "program": "our DFT code", "energy_above_hull_meV_per_atom": 6, "magnetic_order": "none"}, "notes_on_the_results": {"notes": ["The remaining notes are on the crystal's structure and ground state.", "The crystal lies 6 meV per atom above another structure of this formula, one from the Materials Project in space group Pmmn."]}, "run_times": {"this_property": ["Our DFT code, r²SCAN single point with Bader charges (18 atoms, 288 k-points): 34 s on 16 vCPUs (Intel Xeon)."]}}